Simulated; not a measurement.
{"reaction": "[VO(OH)₂(H₂O)₂] + H₂O + H⁺ + e⁻ ⇌ [V(OH)₃(H₂O)₃]", "what": "Reduction of V(IV) with only water's ligands, at a net charge of 0, to V(III), with a proton for each electron", "about": "An equilibrium in water at 25 °C and infinite dilution, of the sort that decides what wet etches, cleans and polishes dissolve and keep in solution. A complex here has one central atom, and is given in its lowest form found, with whatever number of bound waters that has. Ions and ligands are crossed to fill series, so many of these species would really precipitate, polymerise or react further, or form too slowly to be seen, and none of that is considered.", "series": ["Reduction of M(IV) with only water's ligands, at a net charge of 0, to M(III), with a proton for each electron", "Reduction of V(IV) with only water's ligands, at a net charge of q, to V(III), with a proton for each electron"], "method": {"solvent": "There are two models of the water, both inside a continuum. The fuller one gives each solute 12 explicit outer waters, beyond any that are bound to its centre. The other has no outer waters. The continuum has no hydrogen bonds, and hydrates small or highly charged ions too weakly, so without outer waters a reaction that neutralises charge is often too favourable by many powers of ten.", "structures": "The learned potential OrbMol-v2, with a cheap continuum and corrections from DFT, searched the number of bound waters, the donors, the protons' places, the shape and the conformation. The lowest forms were then relaxed in B3LYP-D4 by PySCF, in C-PCM water with SMD's radii, with def2-SVP on H to F, def2-TZVP on heavier atoms (less the main groups' f functions), and diffuse functions on N, chalcogens and halogens. They were ranked by their free energy in ωB97M-V, the main method, less 8 kJ/mol for each bound water, which is our estimate of its gain from outer waters. The lowest was given outer waters, as were any close second and any likely form with one or two more bound waters, which may last only among outer ones. The lowest of those was then taken, by that method and the potential's vibrations, or by DFT's own where those were in doubt. It's used in every method. The model with no outer waters uses the form from which that cluster was begun, which needn't be its own lowest. Except under its clusters, a species is described below as it is with no outer waters.", "outer_waters": "The learned potential searched about 250 arrangements of the outer waters on that form, and B3LYP-D4 relaxed the whole of the likeliest cluster in which the solute keeps its protons and ligands. Its vibrations are from one-sided differences of DFT's forces, less the potential's estimate of their anharmonic error. A solute X has the chemical potential of X(H₂O)₁₂, less that of (H₂O)₁₂ at a twelfth of the liquid's concentration. One minimum so stands for the liquid's many arrangements. Bound waters may come off as it relaxes, which leaves more than 12 outer ones, and those further ones are subtracted at water's own chemical potential. The solute's conformation isn't searched again among the waters, so it may keep an inner hydrogen bond that they would really open. A free ligand, or an ion with only water's ligands, usually has the mean of two or three independent searches. Any CCSD(T) value with outer waters is ωB97M-V's, plus what CCSD(T) changes in the reaction without them, in which each proton is for this counted as H₃O⁺ less H₂O. There is none if a species has another form among the waters.", "free_energies": "All methods share the terms for nuclear motion: a rigid rotor with B3LYP-D4's unscaled harmonic vibrations, from differences of its forces, with Grimme's free-rotor entropy for modes under about 100 cm⁻¹. Small imaginary wavenumbers, which waters' nearly free turns often give, count as real. The terms include the spin's multiplicity and the symmetry number, which for a complex and its clusters is that of its donors on the nearest ideal polyhedron, halved if it's chiral and its ligand isn't. A linear complex has the whole molecule's, if that is larger. Other forms, conformers and orbital degeneracy aren't counted. Solutes are at 1 mol/L, and water is the pure liquid.", "energies": "Final energies are single points by PySCF, in the def2-TZVPD basis with density fitting, in SMD's continuum of water at 25 °C, with SMD18's radii for Br and I and at least 2 Å for each metal. Elements past Kr have def2's scalar-relativistic core potentials, and there is no other relativity, no spin–orbit coupling and no counterpoise correction. The second continuum is C-PCM, with 1.2 times the van der Waals radii (1.32 Å for H, and at least 2.4 Å for metals) and no surface tensions. The values in a vacuum are on the same structures. There most ions with two or more negative charges don't bind their last electrons, which only the basis holds in. Open shells are unrestricted. Several fillings of the centre's open shell were tried where its levels lie close.", "water": "With outer waters, a water molecule's chemical potential is the step from (H₂O)₁₂ to (H₂O)₁₃, by the means of about 16 searches of each. Without them, it's that of one molecule in the continuum, at 55.34 mol/L.", "electrons": "The electron is at the standard hydrogen electrode, with H₂ gas at 1 bar calculated in the same method.", "properties": "Charges, spins and Wiberg's bond orders are of ωB97M-V's orbitals in SMD, in intrinsic atomic orbitals that are built on the free atoms' Hartree–Fock orbitals. The frontier levels are that calculation's too, where the lowest empty one is often a diffuse state, and the dipole is about the centre of mass.", "tests": "Of 464 species that were searched again with twice the starts, 13 came out over 14 kJ/mol lower with outer waters, which is 2.5 powers of ten in a constant, and 13 as much higher. The largest fall was 25 kJ/mol. Of 925 searches of outer waters on ions that had several, 1 ended over 25 kJ/mol above their middle one, or the lower of two. Such a stray is left out, but wouldn't be noticed in a complex with a ligand, which nearly always has only one. In 189 reactions with no outer waters, ωB97M-V/def2-QZVPPD was 2.9 kJ/mol from the main method on average (4.2% of their free energies' mean size). In 189 reactions with no outer waters, ωB97M-V by Psi4 was 0.9 kJ/mol from the main method on average (1.3% of their free energies' mean size).", "runs": "The runs below include those on rival forms, whose warnings needn't apply to the forms that are used."}, "results": [{"model": "with 12 outer waters", "equation": "[VO(OH)₂(H₂O)₂] + H₂O + H⁺ + e⁻ ⇌ [V(OH)₃(H₂O)₃]", "known_error": "Against 76 potentials that were measured, or follow from measured constants, ωB97M-V's values with 12 outer waters were 0.20 V off on average (34% of their mean size), with a mean error of +0.12. The other methods' average misses were: PBE0-D3(BJ) 0.19, r²SCAN-D4 0.31, CCSD(T) 0.08 (on 12). Between like-charged cases that differ only in the ion or the ligand, the 104 changes were off by 35% of their measured mean size, and 96% of the 83 of 0.2 V or more had the right sign. Within one oxidation state, the 46 changes were off by 14% of their measured mean size, and 100% of the 35 of 0.2 V or more had the right sign. The check of ωB97M-V, whose marks were 0.3 V, 50% and 85%, was passed. For the 4 with this case's charges, the mean error was +0.08. For the 3 with this ion, the mean error was +0.43. For the 47 with only water's ligands, the mean error was +0.14, with a standard deviation of 0.27.", "scatter": "Independent searches of one solute's outer waters scatter by about 6 kJ/mol, which here is a standard deviation of about 0.05 in the value.", "standard potential against the hydrogen electrode, in V": {"ωB97M-V": 0.53, "PBE0-D3(BJ)": 0.32, "r²SCAN-D4": -0.02}, "agreement": "The 3 methods differ in sign, and span 0.55, or 104% of ωB97M-V's value. They share the structures and the model of the water, whose errors aren't in that spread."}, {"model": "with no outer waters", "equation": "[VO(OH)₂(H₂O)₂] + H₂O + H⁺ + e⁻ ⇌ [V(OH)₃(H₂O)₃]", "known_error": "Against 76 potentials that were measured, or follow from measured constants, ωB97M-V's values with no outer waters were 0.47 V off on average (83% of their mean size), with a mean error of +0.43. The other methods' average misses were: PBE0-D3(BJ) 0.36, r²SCAN-D4 0.27, LC-ωPBE-D3(BJ) 0.44, CCSD(T) 0.29 (on 12). Between like-charged cases that differ only in the ion or the ligand, the 104 changes were off by 29% of their measured mean size, and 99% of the 83 of 0.2 V or more had the right sign. Within one oxidation state, the 46 changes were off by 18% of their measured mean size, and 100% of the 35 of 0.2 V or more had the right sign. The check of ωB97M-V, whose marks were 0.3 V, 50% and 85%, was missed. For the 4 with this case's charges, the mean error was +0.25. For the 3 with this ion, the mean error was +0.51. For the 47 with only water's ligands, the mean error was +0.43, with a standard deviation of 0.37.", "standard potential against the hydrogen electrode, in V": {"ωB97M-V": 0.25, "PBE0-D3(BJ)": 0.08, "r²SCAN-D4": -0.3, "LC-ωPBE-D3(BJ)": 0.18}, "agreement": "The 4 methods differ in sign, and span 0.55, or 220% of ωB97M-V's value. They share the structures and the model of the water, whose errors aren't in that spread.", "in_another_continuum": {"ωB97M-V in C-PCM": 0.21}}], "change_per_unit_of_pH_V": -0.059, "free_energy's_parts_kJ_per_mol, with H₂ as the reductant": {"ωB97M-V energy in a vacuum": -55.4, "ωB97M-V SMD solvation": -17.3, "B3LYP-D4 nuclear motion, with spin and symmetry": 49.0, "total with no outer waters": -23.8, "ωB97M-V change to the model with outer waters": -27.6, "total with 12 outer waters": -51.4}, "species": [{"species": "[VO(OH)₂(H₂O)₂]", "spin": "doublet", "spins_tried": ["doublet"], "ωB97M-V_⟨S²⟩": 0.762, "coordination_number": 5, "shape": "trigonal bipyramidal", "opposite_each_other": ["H₂O and H₂O"], "bonds_to_the_centre": [{"donor": "O", "B3LYP-D4_lengths_Å": [1.614], "ωB97M-V_bond_orders": [1.87]}, {"donor": "OH", "B3LYP-D4_lengths_Å": [1.878, 1.878], "ωB97M-V_bond_orders": [0.66, 0.66]}, {"donor": "H₂O", "B3LYP-D4_lengths_Å": [2.104, 2.105], "ωB97M-V_bond_orders": [0.3, 0.3]}], "ωB97M-V_charges_e": {"V": 1.44, "OH, on average": -0.56, "H₂O, on average": 0.18, "O": -0.68}, "ωB97M-V_spin_on_the_centre": 1.1, "most_positive_proton": {"on": "O", "ωB97M-V_charge_e": 0.44, "B3LYP-D4_bond_length_Å": 0.972}, "ωB97M-V_levels_eV": {"highest filled": -9.531, "lowest empty": 0.626}, "ωB97M-V_dipole_D": 6.3, "ωB97M-V_SMD_solvation_energy_kJ_per_mol": -160.7, "B3LYP-D4_zero_point_energy_kJ_per_mol": 208.7, "symmetry_number": 2, "searched": {"relaxations by the learned potential": 396, "constitutions ranked by DFT": 20, "forms that DFT began to relax": 13}, "other_forms": [{"form": "[V(OH)₄]", "spin": "doublet", "shape": "tetrahedral", "donors": {"OH": 4}, "free_energy_above_it_with_no_outer_waters_kJ_per_mol": {"ωB97M-V": 20.9, "PBE0-D3(BJ)": 8.8, "r²SCAN-D4": 12.7, "LC-ωPBE-D3(BJ)": 18.0}}], "B3LYP-D4_harmonic_wavenumbers_cm⁻¹": "14 80 130 167 203 229 258 262 285 289 301 333 373 463 479 578 597 637 656 850 880 978 1581 1583 3736 3738 3796 3797 3810 3812", "B3LYP-D4_atoms_Å": "V 0.000 0.000 0.000; O -1.778 0.587 -0.145; O 0.680 -0.969 1.458; O -0.559 -1.909 -0.687; O 1.011 0.354 -1.207; O 0.238 1.799 1.066; H -2.414 -0.027 -0.543; H 1.037 -0.454 2.197; H -0.749 -2.558 0.011; H -1.297 -1.964 -1.317; H -0.561 2.102 1.530; H 0.962 1.849 1.712", "its_clusters_with_outer_waters": [{"hydrogen_bonds_given_to_the_outer_waters": 6, "hydrogen_bonds_taken_from_them": 4, "ωB97M-V_charge_on_them_e": 0.08, "B3LYP-D4_bonds_to_the_centre_Å": {"O": [1.607], "OH": [1.913, 1.917], "H₂O": [2.044, 2.062]}, "ωB97M-V_chemical_potential_less_that_with_no_outer_waters_kJ_per_mol": -19.5}, {"hydrogen_bonds_given_to_the_outer_waters": 6, "hydrogen_bonds_taken_from_them": 5, "ωB97M-V_charge_on_them_e": 0.04, "B3LYP-D4_bonds_to_the_centre_Å": {"O": [1.616], "OH": [1.903, 1.907], "H₂O": [2.059, 2.065]}, "ωB97M-V_chemical_potential_less_that_with_no_outer_waters_kJ_per_mol": -17.7}, {"hydrogen_bonds_given_to_the_outer_waters": 5, "hydrogen_bonds_taken_from_them": 4, "ωB97M-V_charge_on_them_e": 0.06, "B3LYP-D4_bonds_to_the_centre_Å": {"O": [1.603], "OH": [1.927, 1.927], "H₂O": [2.027, 2.056]}, "ωB97M-V_chemical_potential_less_that_with_no_outer_waters_kJ_per_mol": -23.2}], "the_first_cluster's_B3LYP-D4_atoms_Å": "V 0.000 0.000 0.000; O -1.827 0.430 -0.391; O 0.664 -1.183 1.349; O -0.296 -1.730 -1.084; O 1.110 0.697 -0.929; O -0.173 1.486 1.393; H -2.234 -0.109 -1.097; H 1.139 -0.834 2.131; H 0.033 -2.576 -0.692; H -1.188 -1.867 -1.505; H -1.043 1.657 1.834; H 0.528 1.659 2.089; O 1.469 2.053 3.381; H 0.715 2.318 3.959; H 1.712 1.142 3.671; O -3.056 2.792 -0.021; H -2.572 1.945 -0.234; H -2.488 3.499 -0.360; O -5.606 -1.564 0.885; H -6.029 -2.009 1.634; H -4.775 -1.162 1.254; O -2.575 2.062 2.600; H -2.932 1.148 2.497; H -2.845 2.515 1.766; O 0.975 -3.633 0.372; H 0.426 -4.249 0.881; H 0.981 -2.789 0.902; O 1.906 -0.594 3.856; H 1.194 -0.993 4.419; H 2.732 -1.029 4.114; O -0.263 -1.587 5.169; H -0.115 -2.381 5.704; H -0.739 -1.902 4.361; O -0.879 2.683 4.714; H -1.008 3.606 4.978; H -1.522 2.532 3.983; O -1.407 -2.214 2.749; H -1.512 -3.151 2.525; H -0.651 -1.887 2.184; O -3.289 -0.459 1.756; H -2.696 -1.138 2.157; H -2.795 -0.166 0.946; O -4.688 -3.170 -1.104; H -4.333 -3.978 -0.703; H -5.050 -2.641 -0.346; O -2.714 -1.663 -2.157; H -2.782 -1.712 -3.122; H -3.440 -2.240 -1.796"}, {"species": "[V(OH)₃(H₂O)₃]", "spin": "triplet", "spins_tried": ["triplet"], "ωB97M-V_⟨S²⟩": 2.008, "coordination_number": 6, "shape": "octahedral", "opposite_each_other": ["H₂O and H₂O", "H₂O and OH", "OH and OH"], "bonds_to_the_centre": [{"donor": "OH", "B3LYP-D4_lengths_Å": [1.895, 1.934, 1.935], "ωB97M-V_bond_orders": [0.7, 0.59, 0.59]}, {"donor": "H₂O", "B3LYP-D4_lengths_Å": [2.143, 2.146, 2.288], "ωB97M-V_bond_orders": [0.26, 0.27, 0.18]}], "ωB97M-V_charges_e": {"V": 1.41, "OH, on average": -0.6, "H₂O, on average": 0.13}, "ωB97M-V_spin_on_the_centre": 2.0, "most_positive_proton": {"on": "O", "ωB97M-V_charge_e": 0.433, "B3LYP-D4_bond_length_Å": 0.971}, "ωB97M-V_levels_eV": {"highest filled": -8.652, "lowest empty": 0.578}, "ωB97M-V_dipole_D": 10.27, "ωB97M-V_SMD_solvation_energy_kJ_per_mol": -208.8, "B3LYP-D4_zero_point_energy_kJ_per_mol": 293.8, "symmetry_number": 2, "searched": {"relaxations by the learned potential": 396, "constitutions ranked by DFT": 9, "forms that DFT began to relax": 13}, "other_forms": [{"form": "[V(OH)₃(H₂O)₂]", "spin": "triplet", "shape": "trigonal bipyramidal", "donors": {"OH": 3, "H₂O": 2}, "free_energy_above_it_with_no_outer_waters_kJ_per_mol": {"ωB97M-V": -17.1, "PBE0-D3(BJ)": -23.1, "r²SCAN-D4": -17.8, "LC-ωPBE-D3(BJ)": -22.0}}], "B3LYP-D4_harmonic_wavenumbers_cm⁻¹": "33i 77 82 131 138 142 168 184 191 210 220 230 237 248 271 313 326 356 373 436 444 495 496 532 559 585 607 704 713 761 1552 1581 1596 3747 3748 3758 3790 3798 3799 3819 3822 3841", "B3LYP-D4_atoms_Å": "V 0.000 0.000 0.000; O -1.888 0.234 -0.348; O 0.282 -1.710 -0.766; O 0.526 0.885 -1.883; O 1.754 0.330 0.749; O -0.547 -0.854 1.887; O -0.312 2.097 0.860; H -1.456 -0.665 2.172; H 2.382 0.798 0.179; H -0.110 1.533 -2.228; H -2.116 0.646 -1.194; H 0.126 -2.446 -0.155; H 0.487 2.648 0.859; H 1.388 1.331 -1.909; H 0.019 -0.596 2.634; H -0.995 2.620 0.410", "forms_compared_with_outer_waters": {"about": "Each is from its own search, and as DFT left it. Their free energies are by ωB97M-V and the learned potential's vibrations, and are unsure by about 10 kJ/mol. ", "forms": [{"form": "[V(OH)₃(H₂O)₃]", "spin": "triplet", "shape": "octahedral", "donors": {"OH": 3, "H₂O": 3}, "free_energy_kJ_per_mol": 0}, {"form": "[V(OH)₃(H₂O)₂]", "spin": "triplet", "shape": "trigonal bipyramidal", "donors": {"OH": 3, "H₂O": 2}, "free_energy_kJ_per_mol": 19}]}, "its_clusters_with_outer_waters": [{"hydrogen_bonds_given_to_the_outer_waters": 7, "hydrogen_bonds_taken_from_them": 5, "ωB97M-V_charge_on_them_e": -0.04, "B3LYP-D4_bonds_to_the_centre_Å": {"OH": [1.909, 1.95, 1.967], "H₂O": [2.113, 2.116, 2.268]}, "ωB97M-V_chemical_potential_less_that_with_no_outer_waters_kJ_per_mol": -35.7}, {"hydrogen_bonds_given_to_the_outer_waters": 6, "hydrogen_bonds_taken_from_them": 6, "ωB97M-V_charge_on_them_e": -0.11, "B3LYP-D4_bonds_to_the_centre_Å": {"OH": [1.923, 1.932, 1.971], "H₂O": [2.102, 2.144, 2.206]}, "ωB97M-V_chemical_potential_less_that_with_no_outer_waters_kJ_per_mol": -41.8}], "the_first_cluster's_B3LYP-D4_atoms_Å": "V 0.000 0.000 0.000; O -1.687 -0.714 -0.667; O 1.188 -1.365 -0.607; O 0.239 0.982 -1.859; O 1.350 1.124 0.885; O -0.315 -1.008 1.830; O -1.364 1.662 0.723; H -1.231 -1.311 2.063; H 1.849 1.763 0.339; H -0.256 1.837 -1.892; H -1.808 -0.568 -1.617; H 1.262 -2.104 0.016; H -1.027 2.076 1.550; H 1.167 1.189 -2.163; H 0.048 -0.606 2.659; H -2.274 1.331 0.901; O 0.709 0.105 4.139; H 0.529 1.036 3.873; H 1.632 -0.034 3.855; O 3.023 -0.277 2.350; H 2.748 -1.206 2.352; H 2.371 0.209 1.751; O 2.996 3.112 -0.387; H 3.809 3.000 0.176; H 2.795 4.059 -0.388; O 0.231 2.465 2.808; H 0.585 3.359 2.925; H 0.785 2.025 2.083; O 5.140 -0.155 0.537; H 4.661 -0.408 -0.286; H 4.458 -0.270 1.238; O 5.147 2.552 1.147; H 5.238 1.614 0.849; H 4.760 2.469 2.048; O -3.645 0.135 0.788; H -2.993 -0.255 0.114; H -4.481 0.282 0.323; O 2.748 1.549 -2.626; H 2.941 2.165 -1.881; H 3.150 0.691 -2.352; O -2.831 -1.782 2.526; H -3.313 -1.099 1.997; H -2.995 -1.551 3.453; O -1.299 3.224 -1.539; H -1.402 2.833 -0.641; H -0.789 4.037 -1.405; O 3.932 2.029 3.640; H 3.122 2.550 3.756; H 3.614 1.148 3.349; O 3.561 -0.870 -1.637; H 2.657 -1.110 -1.259; H 3.814 -1.601 -2.220"}], "run_times": ["a search by a learned potential (OrbMol-v2, with a cheap continuum), with single points by B3LYP-D4 in C-PCM water in PySCF, 4 runs (3 to 16 atoms): 18 to 170 s each on 8 vCPUs (AMD EPYC, Intel Xeon).", "relaxation of the likeliest forms by B3LYP-D4 in C-PCM water, in PySCF, 6 runs (15 to 16 atoms): 130 to 370 s each on 8 vCPUs (AMD EPYC, Intel Xeon).", "a search by a learned potential (OrbMol-v2, with a cheap continuum), with single points and forces by B3LYP-D4 in C-PCM water in PySCF, 3 runs (15 to 16 atoms): 205 to 235 s each on 8 vCPUs (AMD EPYC).", "relaxation of the likeliest forms by B3LYP-D4 in C-PCM water, in PySCF (3 atoms): 17 s on 4 vCPUs (AMD EPYC).", "vibrations by B3LYP-D4 in C-PCM water, in PySCF, 3 runs (2 to 9 atoms): 5 to 173 s each on 4 vCPUs (AMD EPYC, Intel Xeon).", "def2-TZVPD single points in PySCF, in four functionals in SMD water, and in ωB97M-V also in C-PCM and a vacuum, 9 runs (2 to 16 atoms): 5 to 444 s each on 4 vCPUs (AMD EPYC).", "vibrations by B3LYP-D4 in C-PCM water, in PySCF, 3 runs (12 to 16 atoms): 149 to 239 s each on 16 vCPUs (AMD EPYC).", "a search for forms with more bound waters by a learned potential (OrbMol-v2, with a cheap continuum), with single points by B3LYP-D4 in C-PCM water in PySCF (15 atoms): 53 s on 8 vCPUs (AMD EPYC).", "a search of outer waters by a learned potential (OrbMol-v2, with a cheap continuum), 7 runs (48 to 52 atoms): 500 to 826 s each on 32 vCPUs (AMD EPYC, Intel Xeon).", "relaxation with outer waters by B3LYP-D4 in C-PCM water, in PySCF, 7 runs (48 to 52 atoms): 684 to 1,552 s each on 16 vCPUs (AMD EPYC, Intel Xeon).", "vibrations with outer waters by B3LYP-D4 in C-PCM water, in PySCF, 12 runs (48 to 52 atoms): 1,385 to 2,067 s each on 32 vCPUs (AMD EPYC, Intel Xeon).", "def2-TZVPD single points in PySCF, in three functionals in SMD water, 7 runs (48 to 52 atoms): 1,018 to 1,637 s each on 16 vCPUs (AMD EPYC, Intel Xeon).", "relaxation by B3LYP-D4 in C-PCM water, in PySCF (2 atoms): 17 s on 4 vCPUs (AMD EPYC)."]}